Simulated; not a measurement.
{"formula": "C16H11BrO2", "space_group": "P-1", "property": "refractive index and optical absorption", "method": {"name": "r²SCAN+rVV10 by independent particles, moved to HSE06's gap, without excitons, local fields, phonons or spin–orbit coupling", "program": "dft", "known_error": "In our tests on three crystals of molecules or rare-gas atoms the refractive index was 6 to 9% too high, partly because their relaxed cells are denser than the measured ones."}, "notes": ["Local fields, which are strong in a molecule or a molecular ion, would lower the index most along its bonds, and can halve the birefringence, though they hardly changed a carbonate's.", "The onsets rest on HSE06's gap, which is too narrow in such crystals, and leave out excitons, which lower a real edge and so take back much of that error, or reverse it. In our two tests, that gap lay 0.3 and 0.4 eV above the measured edge of absorption.", "Coordinates of k are in the reciprocal axes of the conventional cell.", "The remaining notes are on the crystal's structure and ground state.", "In a crystal of molecules, the gap in r²SCAN+rVV10 was typically 35 to 45% narrower than by G₀W₀ in our tests."], "structure": {"cell": {"a": 7.406, "b": 8.113, "c": 11.174, "alpha": 90.32, "beta": 96.6, "gamma": 114.86}, "sites": [["C", "2i", 0.0648, 0.3106, 0.4005], ["C", "2i", 0.0858, 0.8325, 0.4239], ["C", "2i", 0.0987, 0.1782, 0.6296], ["C", "2i", 0.0997, 0.7669, 0.5372], ["C", "2i", 0.1173, 0.1109, 0.7533], ["C", "2i", 0.1735, 0.2544, 0.8526], ["C", "2i", 0.1848, 0.4236, 0.8438], ["C", "2i", 0.2477, 0.3193, 0.4538], ["C", "2i", 0.2379, 0.5423, 0.9496], ["C", "2i", 0.2482, 0.7191, 0.9474], ["C", "2i", 0.2683, 0.2958, 0.0685], ["C", "2i", 0.2646, 0.2534, 0.5669], ["C", "2i", 0.283, 0.4794, 0.0614], ["C", "2i", 0.3024, 0.8284, 0.0526], ["C", "2i", 0.3406, 0.5921, 0.1672], ["C", "2i", 0.3504, 0.7655, 0.1628], ["H", "2i", 0.024, 1.0019, 0.2308], ["H", "2i", 0.0508, 0.3601, 0.3116], ["H", "2i", 0.1548, 0.4689, 0.756], ["H", "2i", 0.2177, 0.8953, 0.3783], ["H", "2i", 0.2314, 0.0574, 0.7616], ["H", "2i", 0.2151, 0.7696, 0.8619], ["H", "2i", 0.3087, 0.9641, 0.0506], ["H", "2i", 0.3773, 0.3753, 0.4055], ["H", "2i", 0.3778, 0.5397, 0.2507], ["H", "2i", 0.3963, 0.8545, 0.2439], ["H", "2i", 0.4073, 0.2567, 0.6057], ["O", "2i", 0.2113, 0.191, 0.9613], ["O", "2i", 0.2994, 0.225, 0.1592], ["Br", "2i", 0.3539, 0.7893, 0.612]], "relaxed_in": "r²SCAN+rVV10", "starting_structure": "a measured one from the Crystallography Open Database"}, "values": {"refractive_index_at_long_wavelengths": 1.87, "electronic_permittivity": 3.48, "refractive_index_at_589_nm": 1.94, "refractive_index_at_589_nm_by_polarisation": {"at 30° from a": 1.77, "at 31° from b": 1.98, "at 37° from c": 2.05}, "birefringence_at_long_wavelengths": 0.246, "birefringence_at_589_nm": 0.287, "abbe_number": 16, "onset_of_direct_absorption_at_1_per_μm_eV": 3.61, "onset_above_band_gap_eV": 0.09, "onset_of_direct_absorption_at_10_per_μm_eV": 3.73, "direct_absorption_at_589_nm_per_μm": 0, "efficiency_of_an_ideal_solar_cell_0.5_μm_thick_by_direct_absorption_percent": 0.9}, "ground_state": {"method": "r²SCAN+rVV10", "program": "dft", "energy_above_hull_meV_per_atom": 206, "magnetic_order": "none"}, "notes_on_the_results": {"notes": ["Every transition is moved up by 0.69 eV, which makes the least direct gap 3.53 eV, as in HSE06. That is also its band gap.", "The transition across r²SCAN+rVV10's least direct gap, at the zone-boundary point k = (0, 0.5, 0), is forbidden or nearly so: its Kane energy 2|p|²/m is under 0.01 eV. The first transition at that point whose mean Kane energy is 1 eV or more lies 0.64 eV higher.", "Some polarisation reaches 1 per μm at 3.57 eV, and at 4.02 eV all of them do, a spread of 0.45 eV. The first polarisation lies perpendicular to the ab plane and the last at 56° from a, 89° apart.", "Up to 11 eV, the mean ε₂, smoothed by 0.1 eV, has 5 peaks, of which the lowest in energy and the most prominent are 1.4 at 3.8 eV, 3.4 at 4.6 eV, 4.5 at 6.0 eV and 2.1 at 7.5 eV."]}, "run_times": {"this_property": ["HSE06 single point with band energies (60 atoms, 18 k-points, bands at 6 k-points): 21 s on 32 vCPUs (AMD EPYC).", "r²SCAN+rVV10 single point with independent-particle optics (60 atoms, 32 k-points, 240 bands, k·p interpolation between the k-points): 53 s on 16 vCPUs (Intel Xeon).", "r²SCAN+rVV10 single point with independent-particle optics (60 atoms, 32 k-points, 1 k-point for the optics, 84 empty bands): 37 s on 16 vCPUs (Intel Xeon).", "Together these used 35 vCPU-minutes."]}}